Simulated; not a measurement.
{"formula": "BaPtZn2", "space_group": "R-3m", "property": "plasma frequency and Fermi velocity", "method": {"name": "r²SCAN", "program": "The DFT code and BoltzTraP2 26.3.1", "known_error": "In our tests on 28 metals, its plasma frequencies missed the measured ones by 13% in the median and were mostly too high, most of all in the magnets Fe and FeSn, at 1.7 and 2.6 times the measured."}, "notes": ["BoltzTraP2 interpolated the bands from 264 irreducible k-points. The sums over the Fermi surface are at 300 K, without spin–orbit coupling. The plasma frequency is Drude's, unscreened. All electrons are taken to have one mean free path λ, which isn't calculated. Correlations that make electrons heavier are left out."], "values": {"plasma_frequency_eV": 4.77, "rms_fermi_velocity_1e5_m_per_s": 6.88, "resistivity_times_mean_free_path_1e-16_ohm_m2": 17.0, "lowest_plasma_frequency_eV": 2.38, "highest_plasma_frequency_eV": 5.6, "resistivity_times_mean_free_path_along_best_axis_1e-16_ohm_m2": 13.0, "resistivity_times_mean_free_path_along_worst_axis_1e-16_ohm_m2": 44.3}, "structure": {"cell": {"a": 4.398, "c": 17.067}, "sites": [["Ba", "3a", 0, 0, 0], ["Pt", "3b", 0, 0, 0.5], ["Zn", "6c", 0, 0, 0.1936]], "relaxed_in": "r²SCAN", "starting_structure": "a calculated one from the Alexandria database"}, "ground_state": {"method": "r²SCAN", "program": "dft", "energy_above_hull_meV_per_atom": 13, "magnetic_order": "none"}, "notes_on_the_results": {"notes": ["The plasma frequency is 5.60 eV in the ab plane and 2.38 along c, with a root mean square of 4.77. On their own k-mesh, these sums have 0.44 states per eV and atom at the Fermi level.", "The resistivity times λ is 13.0 × 10⁻¹⁶ Ω m² in the ab plane and 44.3 along c, with a harmonic mean of 17.0.", "The remaining notes are on the crystal's structure and ground state.", "The crystal lies 13 meV per atom above another structure of this formula, one built by analogy with a form of BaPtCd₂, in space group Cmcm."]}, "run_times": {"this_property": ["r²SCAN single point with band energies, 3 runs (4 atoms, 500 k-points): from 15 s (bands at 98 k-points) to 26 s (bands at 320 k-points) on 4 vCPUs (Intel Xeon), summing to 58 s.", "BoltzTraP2, band interpolation and Boltzmann transport, 2 runs (4 atoms, 3 bands): 6 s (98 irreducible k-points) and 6 s (264 irreducible k-points) on 4 vCPUs (AMD EPYC).", "Together these used 4.7 vCPU-minutes."]}}